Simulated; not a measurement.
{"formula": "Th6AsSe2S3", "space_group": "C2/m", "property": "Bader charges", "method": {"name": "r²SCAN, with Bader's analysis of the density", "program": "our DFT code", "known_error": "In our tests on over 100 crystals, our DFT code's and VASP's mean charges of an element differed by 0.01 e in the median, and by about 0.3 e at most, in perchlorates, where our DFT code's match a calculation with all the electrons."}, "notes": ["A Bader charge is not an oxidation state: in a salt it's usually smaller, and in an alloy it also counts how the atoms share the space.", "Our own script averages the atoms' charges, and gives any maximum of the density on a bond between two like atoms of a non-metal or metalloid to those atoms.", "Electrons between the atoms, as in an electride, count as an atom's unless the density has a maximum there.", "The values leave out spin–orbit coupling."], "structure": {"cell": {"a": 7.151, "b": 12.385, "c": 7.18, "beta": 109.39}, "sites": [["Th", "4i", 0.2418, 0, 0.7342], ["Th", "8j", 0.246, 0.335, 0.7336], ["As", "2a", 0, 0, 0], ["Se", "4g", 0, 0.3331, 0], ["S", "2d", 0, 0.5, 0.5], ["S", "4h", 0, 0.1665, 0.5]], "relaxed_in": "r²SCAN", "starting_structure": "a calculated one from the Alexandria database"}, "values": {"mean_charges_e": {"Th": 1.73, "As": -1.89, "Se": -1.57, "S": -1.78}, "mean_basin_volumes_Å3": {"Th": 23.6, "As": 29.4, "Se": 28.1, "S": 24.2}}, "ground_state": {"method": "r²SCAN", "program": "our DFT code", "energy_above_hull_meV_per_atom": 2, "magnetic_order": "none"}, "run_times": {"this_property": ["Our DFT code, r²SCAN single point with Bader charges (12 atoms, 288 k-points): 24 s on 16 vCPUs (Intel Xeon)."]}}